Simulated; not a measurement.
{"property": "the formation energy and dipole of a step, from a vicinal face", "crystal": "fcc Co", "terrace": "(100)", "step": "the step along [010]", "vicinal_face": "(301)", "PBEsol_sizes_ang": {"terraces' width": 5.19, "step's period": 3.46, "step's height": 1.73}, "series": ["The step along [010] on fcc Co(100), by the terraces' width", "The step along [010] between (100) terraces, on the (301) faces of fcc crystals, by the crystal"], "method": "Plane-wave PAW DFT in VASP 6.6.1, in r²SCAN+rVV10, PBEsol, RPBE and LDA, with the dataset Co (made for PBE), a cutoff of 400 eV and 0.3 eV of first-order Methfessel–Paxton smearing, from which the energies are extrapolated to none. In rVV10, b is 11.95. PBEsol relaxed the atoms, keeping their symmetry, until no force passed 0.008 eV/Å, with rough real-space projectors and 42 k-points in the whole zone. Each method's energy is a single point on that structure, stretched to the method's own bulk lattice, on 204 k-points in PBEsol and as dense a mesh in the others. Each slab's energy includes a small correction for the truncation of its Ewald sum. The runs began ferromagnetic, with collinear spins. There is no spin–orbit, zero-point or thermal term. No reconstruction was tried, though some real faces and edges have one.", "definitions": "A vicinal face is a regular staircase of terraces and steps, each one layer high. The step's energy is the face's energy less that of its terraces, for each period or length of step, so it includes the steps' interaction at this spacing. The terraces' part is read from a straight line through the energies of relaxed flat slabs of 5 to 15 layers, whose single points have 2048 k-points, at as many Co atoms for the area projected on the terrace. That fit, and the mean that gives the terrace's work function, weight the thicker slabs more. The dipole is the fall in the work function from the flat terrace's, times the face's area for each period of step and the vacuum's permittivity, and is positive with its positive end outward. Each slab was cut from the bulk crystal with a centre of inversion, so that its two faces are alike, and no atom is held. Lengths are in Å, and atoms are listed from the outermost in. Neighbours are those within 2.94 Å as cut. An atom's move and the mean change in its distances to them are from the slab as cut. Its d centre is the mean energy of its filled d states, relative to the Fermi level. Its moment is that within its PAW sphere.", "known_errors": "This method missed our check against 13 measured step energies, some of which are free energies at high temperature. r²SCAN+rVV10's median error was 17% (PBEsol 11%, LDA 14%, RPBE 41%), within our mark of 20%, but only 61% of clearly different pairs came in the right order, where we asked for 80%. Its eight values on Cu, Ag, Pt and Pb were all within 20%, and two on TiN(100) within 31%. On Nb(110) it was five times the measured value, whose surface probably held oxygen. Its dipoles were 28% under the measured one on Cu(111), and 76% under on Pt(111). In PBEsol tests, steps' energies on Cu(111), Cu(100), Ru(0001), Mo(110) and Ir(111) stayed within ±1.5% in slabs 16 to 24 Å thick. Al's were up to 17% higher at 18 Å than at 24 Å with a denser k-mesh and wider smearing, and their dipoles were up to 3.5 times as large, or of the other sign. From 24 to 36 Å, four of Al's then stayed within ±3%, though their dipoles still moved by 10 to 28%. One on Ir(110) varied by ±9% from 18 to 30 Å, one on Pb(100) by ±10% from 18 to 24 Å, and one on Pb(111) by ±13% from 18 to 36 Å. On wide terraces of Cu and Ag, a k-mesh 1.7 times as dense each way moved them by 1 to 3%. Relaxing in each method moved those on Cu, Ru, Mo and TiN(100) by at most 0.5%. None of 13 steps found a lower structure when shaken in a cell twice as long. For cobalt, r²SCAN+rVV10 may be unreliable. Unlike PBEsol, RPBE and the LDA, it puts the fcc crystal below the hcp one in our runs, and its energies of steps on fcc Co(100) are 53 to 71% above PBEsol's.", "step_energy_meV_per_period": {"r²SCAN+rVV10": 628, "PBEsol": 399, "RPBE": 355, "LDA": 414}, "step_energy_meV_per_ang": {"r²SCAN+rVV10": 179.3, "PBEsol": 115.3, "RPBE": 99.8, "LDA": 120.7}, "agreement": "The methods agree on its sign, and their range is 61% of their mean.", "changes_in_PBEsol's_energy_per_period_in_numerical_checks": {"a slab about 13 Å thick in place of 18": "+7 meV (2%)", "a k-mesh about 1.25 times as coarse each way": "+0 meV (0%)", "the two flat slabs of the nearest thicknesses in place of the line through all": "+1 meV (0%)"}, "vicinal_face's_surface_energy_J_per_m2": {"r²SCAN+rVV10": 3.151, "PBEsol": 3.126, "RPBE": 2.362, "LDA": 3.416}, "vicinal_face's_work_function_eV": {"r²SCAN+rVV10": 4.34, "PBEsol": 4.45, "RPBE": 4.12, "LDA": 4.78}, "step_dipole_debye_per_period": {"r²SCAN+rVV10": 0.06, "PBEsol": 0.163, "RPBE": 0.123, "LDA": 0.157}, "change_in_PBEsol's_dipole_on_the_thinner_slab": "-0.006 debye (3%)", "in_PBEsol": {"missing_neighbours_per_period_beyond_the_terraces'": 2.0, "estimate_from_the_terrace's_energy_and_square_roots_of_neighbour_counts_meV_per_period": 614, "fall_in_the_step's_energy_by_relaxation_meV_per_period": 61, "slab": {"face": "(301)", "atoms": {"Co": 31}, "thickness_in_the_terrace's_layers": 10.3, "cell_ang": [[3.462, 0.0, 0.0], [0.0, 5.474, 0.0], [0.0, 0.0, 28.4]], "upper_face's_atoms_that_lack_neighbours": ["Co at 1.73 2.71 22.29; 6 neighbours; moved by +0.00 -0.02 -0.13; bonds -3.0%; d centre -2.05 eV; 1.89 μB", "Co at 0.00 1.12 21.78; 8 neighbours; moved by +0.00 +0.02 -0.08; bonds -1.6%; d centre -2.06 eV; 1.77 μB", "Co at 1.73 4.91 21.34; 9 neighbours; moved by +0.00 -0.01 +0.02; bonds -0.2%; d centre -2.06 eV; 1.74 μB", "Co at 0.00 3.30 20.80; 11 neighbours; moved by +0.00 +0.02 +0.03; bonds -0.8%; d centre -2.33 eV; 1.65 μB"]}}, "terrace's_surface_energy_J_per_m2": {"r²SCAN+rVV10": 2.775, "PBEsol": 2.939, "RPBE": 2.19, "LDA": 3.225}, "terrace's_work_function_eV": {"r²SCAN+rVV10": 4.45, "PBEsol": 4.78, "RPBE": 4.36, "LDA": 5.1}, "bulk_lattices_ang": {"r²SCAN+rVV10": {"a": 3.503}, "PBEsol": {"a": 3.462}, "RPBE": {"a": 3.552}, "LDA": {"a": 3.426}}, "bulk_moments_muB": {"r²SCAN+rVV10": 1.88, "PBEsol": 1.62, "RPBE": 1.7, "LDA": 1.53}, "doubts": ["Some of these results are doubtful; see the notes after them."], "notes_on_the_results": {"doubts": ["The single points leave forces of up to 0.37 eV/Å in r²SCAN+rVV10, so relaxing further in that method would change the energy more than usual."]}, "run_times": ["r²SCAN+rVV10 fit of a bulk lattice, in VASP (1 atoms): 258 s on 16 vCPUs (AMD EPYC).", "PBEsol fit of a bulk lattice, in VASP (1 atoms): 46 s on 16 vCPUs (Intel Xeon).", "RPBE fit of a bulk lattice, in VASP (1 atoms): 104 s on 16 vCPUs (AMD EPYC).", "LDA fit of a bulk lattice, in VASP (1 atoms): 99 s on 16 vCPUs (AMD EPYC).", "PBEsol relaxation of a slab, in VASP (31 atoms): 1,175 s on 32 vCPUs (AMD EPYC).", "r²SCAN+rVV10 single point of a slab, in VASP (31 atoms): 5,156 s on 32 vCPUs (AMD EPYC).", "PBEsol relaxation of a slab, in VASP, 12 runs (5 to 23 atoms): 171 to 1,875 s each on 16 vCPUs (AMD EPYC, Intel Xeon).", "r²SCAN+rVV10 single point of a slab, in VASP, 12 runs (5 to 15 atoms): 587 to 11,012 s each on 16 vCPUs (AMD EPYC, Intel Xeon).", "PBEsol single point of a slab, in VASP, 2 runs (31 atoms): 1,755 to 2,864 s each on 32 vCPUs (AMD EPYC).", "PBEsol single point of a slab, in VASP, 15 runs (5 to 23 atoms): 265 to 3,512 s each on 16 vCPUs (AMD EPYC, Intel Xeon).", "RPBE single point of a slab, in VASP (31 atoms): 3,119 s on 32 vCPUs (Intel Xeon).", "RPBE single point of a slab, in VASP, 11 runs (5 to 15 atoms): 239 to 3,030 s each on 16 vCPUs (AMD EPYC, Intel Xeon).", "LDA single point of a slab, in VASP (31 atoms): 2,553 s on 32 vCPUs (AMD EPYC).", "LDA single point of a slab, in VASP, 12 runs (5 to 15 atoms): 192 to 3,329 s each on 16 vCPUs (AMD EPYC, Intel Xeon)."]}